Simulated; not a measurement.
{"formula": "TaNb4Se2S2", "space_group": "C2/m", "property": "orbital make-up of the electronic states", "method": {"name": "r²SCAN, with Löwdin's projections of the states", "program": "our DFT code", "known_error": "In our tests on 61 crystals, our DFT code and VASP agreed within 0.05 eV on a centre and 1 point on a share nine times in ten, but another choice of orbitals often changes a share by 10 to 60% of itself, and typically moves a centre by 0.1 eV, or by 0.3 for an early metal's d and 0.7 for a metal's p."}, "notes": ["Our DFT code projects the states on free atoms' orbitals, made orthogonal by Löwdin's method, and our own script averages over energy, so counts and shares are approximate.", "A shell's centre is the mean energy of the middle 80% of its filled states, over all its element's atoms, and its marks are the means around their 10% and 90% points. Its count includes its share of the bonds, so a formally empty shell has one too.", "Energies are from the Fermi level, and states are counted down to −17 eV. A shell may have gaps between its marks, so its centre is a mean and needn't be a level. Weight in a distant band can pull a mark far out, and the centre too.", "Densities of states are of both spins, and are converged to about 5%, except beside narrow peaks and in dips. Those at the Fermi level are averaged over about 0.1 eV, so beside a steep edge they take in its tail.", "The rest of the states lies in shells that aren't named, such as most elements' outer s, or in no orbital, as between the atoms. Most metals' empty p shells aren't projected on, so their neighbours' counts and shares take in part of that weight.", "These states are calculated without spin–orbit coupling, which would split Se 4p and Ta 5d."], "structure": {"cell": {"a": 13.739, "b": 3.383, "c": 9.54, "beta": 133}, "sites": [["Ta", "2a", 0, 0, 0], ["Nb", "4i", 0.3052, 0, 0.6811], ["Nb", "4i", 0.3732, 0, 0.0757], ["Se", "4i", 0.0569, 0, 0.3505], ["S", "4i", 0.2635, 0, 0.2009]], "relaxed_in": "r²SCAN", "starting_structure": "a calculated one, made by putting other elements into a structure from the Materials Project or the Crystallography Open Database and relaxing it with the learned potential PET-OMat"}, "values": {"filled_shells": {"Ta 5d": {"electrons_per_atom": 4.0, "centre_eV": -2.92, "lower_mark_eV": -6.6, "upper_mark_eV": -1.0}, "Nb 4d": {"electrons_per_atom": 4.4, "centre_eV": -3.1, "lower_mark_eV": -8.0, "upper_mark_eV": -0.6}, "Se 4p": {"electrons_per_atom": 4.3, "centre_eV": -5.21, "lower_mark_eV": -7.0, "upper_mark_eV": -2.9}, "S 3p": {"electrons_per_atom": 4.3, "centre_eV": -5.85, "lower_mark_eV": -7.3, "upper_mark_eV": -3.5}}, "states_at_the_fermi_level_per_eV_per_atom": 0.45, "mean_states_per_eV_per_atom_in_ranges_from_the_fermi_level": {"−1.5 to 0 eV": 0.43, "−0.3 to 0 eV": 0.49, "0 to 0.3 eV": 0.49, "0 to 1.5 eV": 0.61}, "shares_at_the_fermi_level_percent": {"Nb 4d": 75, "Ta 5d": 8, "Se 4p": 5, "S 3p": 5, "the rest": 6}, "states_at_the_fermi_level_per_eV_per_atom_of_its_element": {"Ta 5d": 0.33, "Nb 4d": 0.76, "Se 4p": 0.11, "S 3p": 0.097}}, "ground_state": {"method": "r²SCAN", "program": "our DFT code", "energy_above_hull_meV_per_atom": 40, "magnetic_order": "none"}, "notes_on_the_results": {"notes": ["Within 1.5 eV of the Fermi level the density of states, per eV and atom and averaged over about 0.1 eV, is highest (0.87) at the upper end of that range. Within 1.5 eV of the Fermi level it is lowest (0.33) at −0.75 eV."]}, "run_times": {"this_property": ["Our DFT code, r²SCAN single point with density of states (9 atoms, 11×11×11 k-mesh, 20×20×20 k-mesh for the density of states): 2.0 min on 16 vCPUs (AMD EPYC)."]}}